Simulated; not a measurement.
{"formula": "Cu0.254Al0.746", "space_group": "Fm-3m", "property": "random alloy", "of": {"alloy": "Cu1-xAlx", "x": 0.746}, "method": {"name": "r²SCAN on a special quasirandom cell of 63 atoms, at 0 K and without the entropy of mixing", "program": "The DFT code, and icet 4.0 for the arrangement", "known_error": "In our tests on six alloys of two metals, the mixing energy missed the measured or fitted one by 17 meV per atom on average, and by 48 in Cu–Au."}, "notes": ["Neither end member was found to have moments, and the cell was calculated without spin.", "The distances are means over each shared site's 12 nearest atoms.", "The formation energy is relative to fcc Al and fcc Cu.", "Our list of phases has no other structure of this formula, so none was compared."], "structure": {"cell": {"a": 3.882}, "sites": [[{"Cu": 0.254, "Al": 0.746}, "4a", 0, 0, 0]], "relaxed_in": "r²SCAN", "starting_structure": "one between the relaxed Cu and Al, both begun in the structure of Cu, which is a measured one from the Crystallography Open Database"}, "values": {"mixing_energy_meV_per_atom": -48.8, "interaction_parameter_eV_per_shared_site": -0.257, "formation_energy_eV_per_atom": -0.049, "density_g_per_cm3": 4.12, "volume_Å3_per_atom": 14.63, "volume_above_vegards_law_percent": -0.4, "mean_nearest_neighbour_distances_Å": {"Cu–Cu": 2.76, "Cu–Al": 2.7, "Al–Al": 2.78}}, "ground_state": {"method": "r²SCAN", "program": "dft", "energy_above_hull_meV_per_atom": 113}, "notes_on_the_results": {"notes": ["Among measured and predicted phases the hull is of CuAl2 (Fm-3m) and Al in its lowest form, and lies 162 meV per atom below the end members in this structure, from which the mixing energy is taken.", "The mixing energy takes the end members on the cell's own k-points, and would be −48.5 meV per atom with them on their usual meshes. In our tests on small cells of metals, the k-points left errors of up to 4 meV per atom in the mixing energy.", "The structure is the supercell's average, in Cu's symmetry, and the atoms lie up to 0.24 Å from its sites. A learned potential took the relaxation's first steps, and DFT finished it."]}, "run_times": {"this_property": ["r²SCAN single point, 7 runs (1 atom): from 1 s (9×9×9 k-mesh, spin-polarised) to 15 s (7,560 k-points) on 4 vCPUs, summing to 34 s.", "r²SCAN single point (63 atoms, 120 k-points): 3.3 min on 16 vCPUs (AMD EPYC).", "r²SCAN relaxation, 6 runs (1 atom): from 1 s (13×13×13 k-mesh, 2 steps) to 5 s (18×18×18 k-mesh, 3 steps) on 4 vCPUs, summing to 20 s.", "r²SCAN relaxation (63 atoms, 48 k-points, 5 steps): 6.0 min on 16 vCPUs (AMD EPYC).", "r²SCAN single point with band energies, 2 runs (1 atom): 1 s (14×14×14 k-mesh, bands at 376 k-points) and 2 s (16×16×16 k-mesh, bands at 515 k-points) on 4 vCPUs.", "The learned potential PET-MAD, first guess at the structure, which DFT may not use (1 atom): 11 s on 4 vCPUs (Intel Xeon).", "The learned potential PET-MAD, relaxations of the shaken end members, with the choice of their supercell (63 atoms): 55 s on 4 vCPUs (AMD EPYC).", "icet and the learned potential PET-MAD, search for a special quasirandom structure, and its relaxation to start DFT from (63 atoms): 49 s on 4 vCPUs (AMD EPYC).", "Together these used 2.7 vCPU-hours.", "Its runs, timed or not, include those on its pure end members."]}}